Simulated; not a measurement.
{"formula": "Ti2WZn", "space_group": "Fm-3m", "property": "plasma frequency and Fermi velocity", "method": {"name": "r²SCAN", "program": "The DFT code and BoltzTraP2 26.3.1", "known_error": "In our tests on 28 metals, its plasma frequencies missed the measured ones by 13% in the median and were mostly too high, most of all in the magnets Fe and FeSn, at 1.7 and 2.6 times the measured."}, "notes": ["BoltzTraP2 interpolated the bands from 120 irreducible k-points. The sums over the Fermi surface are at 300 K, without spin–orbit coupling. The plasma frequency is Drude's, unscreened. All electrons are taken to have one mean free path λ, which isn't calculated. Correlations that make electrons heavier are left out."], "structure": {"cell": {"a": 6.289}, "sites": [["Ti", "8c", 0.25, 0.25, 0.25], ["W", "4a", 0, 0, 0], ["Zn", "4b", 0.5, 0.5, 0.5]], "relaxed_in": "r²SCAN", "starting_structure": "a calculated one from the Alexandria database"}, "values": {"plasma_frequency_eV": 4.23, "rms_fermi_velocity_1e5_m_per_s": 3.28, "resistivity_times_mean_free_path_1e-16_ohm_m2": 9.81}, "ground_state": {"method": "r²SCAN", "program": "dft", "energy_above_hull_meV_per_atom": 78, "magnetic_order": "none"}, "notes_on_the_results": {"notes": ["On their own k-mesh, these sums have 0.99 states per eV and atom at the Fermi level."]}, "run_times": {"this_property": ["r²SCAN single point with band energies, 3 runs (4 atoms, 9×9×9 k-mesh): from 6 s (bands at 56 k-points) to 13 s (bands at 320 k-points) on 4 vCPUs (Intel Xeon), summing to 28 s.", "BoltzTraP2, band interpolation and Boltzmann transport, 2 runs (4 atoms, 3 bands): 4 s (56 irreducible k-points) and 5 s (120 irreducible k-points) on 4 vCPUs (AMD EPYC).", "Together these used 2.5 vCPU-minutes."]}}